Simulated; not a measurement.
{"formula": "BaCaGa4O8", "space_group": "Imm2", "property": "point defect", "of": {"defect": "Li on Ca's site"}, "method": {"name": "HSE06 supercell at one k-point, with the atoms held where r²SCAN left them after a search in PBEsol, and corrected for its size", "program": "VASP 6.6.1, with our DFT code for the band gap and the permittivities, and pydefect 0.10.1 for the correction"}, "notes": ["Charges from +1 to −1 were calculated, in a supercell of 56 atoms whose images lie 9.7 Å apart. There, at one mean-value k-point, away from Γ, VASP relaxed ten defect structures with PBEsol, and then, with r²SCAN, the best at each charge that the defect held. A relaxation stops, often at its first step in the second functional, once it is predicted to gain under 4 meV more in the first or 8 meV in the second, and that gain is counted. One that runs out of steps may have up to 50 meV left. The size correction (after Kumagai and Oba) uses a static permittivity of 10.9 to 11.9 by axis.", "This Li has no valence electron left to give once the defect's charge is −1, so at +1 the further holes are on the host's atoms. Only the nearest neighbours are listed, so longer bonds may be left out.", "The remaining notes are on the crystal's structure and ground state.", "The gap in r²SCAN is typically 20 to 30% too narrow, by our tests."], "caution": "Some of these results are doubtful; see the notes after them.", "values": {"host_band_gap_eV": 4.93, "stable_charges": [1, -1], "transition_levels": [{"charges": "+1/-1", "above_valence_band_eV": 1.39, "below_conduction_band_eV": 3.53}]}, "structure": {"cell": {"a": 8.235, "b": 9.185, "c": 5.159}, "sites": [["Ba", "2a", 0, 0, 0], ["Ca", "2b", 0, 0.5, 0.4207], ["Ga", "8e", 0.2084, 0.3325, 0.9495], ["O", "4c", 0.1925, 0, 0.5633], ["O", "4d", 0, 0.3262, 0.0786], ["O", "8e", 0.2047, 0.3345, 0.5918]], "relaxed_in": "r²SCAN", "starting_structure": "a measured one from the Crystallography Open Database"}, "ground_state": {"method": "r²SCAN", "program": "our DFT code", "energy_above_hull_meV_per_atom": 0, "magnetic_order": "none"}, "notes_on_the_results": {"notes": ["VASP then ran HSE06 on three of the defect's structures and on the perfect cell, with the atoms held. Those are the states that were stable in r²SCAN or might become so, and the hybrid hasn't tested any other charge. The valence-band top is the perfect cell's highest level, moved by r²SCAN's step from its k-point to the true top, and the gap of 4.9 eV is HSE06's by our DFT code.", "As the Fermi level rises through the gap, the defect's charge goes from +1 to −1. (+1/−1) lies 1.39 eV above the valence-band top and 3.53 eV below the conduction-band bottom. It takes more than one electron at once (negative U), and there the charge 0 lies 0.13 eV higher.", "Counting from the valence-band top, the study from r²SCAN's energies, in the same gap, has (+1/0) at 1.20 eV; (0/−1) at 1.35 eV.", "At a charge of −1, it has 4 O at 2.16 to 2.29 Å, where Ca had 6 O at 2.38 to 2.44 Å (of which 2 O are now 2.91 Å away), and lies 0.5 Å off the site. At a charge of +1, it has 6 O at 2.28 to 2.32 Å, where Ca had 6 O at 2.38 to 2.44 Å, and lies 0.3 Å off the site, and 2 O atoms have moved 0.9 Å off their sites, and two O have formed a bond of 1.50 Å.", "At a charge of +1, HSE06 leaves a force of 0.7 eV/Å, net of any in the perfect cell, on an atom, so that state might gain up to some tenths of an eV by relaxing.", "HSE06 often makes so wide a gap too narrow, by a few tenths of an eV or, in the widest, by over 2 eV, so levels may lie further from one edge or both than is given, and one just inside the true gap may be missed."], "on_the_method": {"known_error": "Only two deep acceptors' levels were checked, which were 0.06 and 0.13 eV deeper than measured."}}, "run_times": {"this_property": ["Our DFT code, r²SCAN single point (14 atoms, 45 k-points): 12 s on 4 vCPUs (Intel Xeon).", "Our DFT code, HSE06 single point with band energies (14 atoms, 32 k-points, bands at 1 k-point): 92 s on 16 vCPUs (Intel Xeon).", "Our DFT code, r²SCAN single point with band energies (14 atoms, 144 k-points, bands at 4 k-points): 12 s on 4 vCPUs (AMD EPYC).", "Our DFT code, r²SCAN DFPT Γ-point phonons, permittivity and Born charges with their ground state (14 atoms, 45 k-points, further k-points of its own for the field's response): 32 s on 16 vCPUs (AMD EPYC).", "pydefect, finite-size charge corrections, 10 runs: 2 to 3 s each on 4 vCPUs, summing to 23 s.", "Its runs, timed or not, include those on the perfect crystal, and the semilocal search for the defect's structures."]}}